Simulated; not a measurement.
{"formula": "MnGaAlO4", "space_group": "Cmcm", "property": "magnetic ordering temperature, exchange couplings and magnons", "method": {"name": "r²SCAN linear response, with a classical Monte Carlo", "program": "The DFT code and UppASD 6.0.2"}, "notes": ["These values belong to the calculated collinear order, which may well not be the real one, and another order would have others.", "The spins are turned slightly, with all the electrons free to relax, and the energy is mapped on E = −Σ J e·e over pairs of unit vectors, so a positive J favours parallel spins.", "The response leaves out the U with which the crystal was relaxed.", "The model leaves out anisotropy, which can hold a collinear order against a small gain.", "The Curie–Weiss temperature is much rougher than an ordering temperature, and can have the wrong sign where couplings compete.", "A coupling's neighbours are the number of such pairs that an atom of its first site has, on average.", "With the same couplings, quantum spins S would have mean-field and Curie–Weiss temperatures (S + 1)/S times as large as these classical ones.", "The remaining notes are on the crystal's structure and ground state.", "In our tests on oxides of divalent Mn or Ni, the gap in r²SCAN with a U was mostly too narrow, by up to 1.8 eV.", "r²SCAN+U can choose the wrong magnetic order, or give one to a crystal that really has none."], "caution": "Some of these results are doubtful; see the notes after them.", "structure": {"cell": {"a": 5.855, "b": 8.893, "c": 6.055}, "sites": [["Mn", "4a", 0, 0, 0], ["Ga", "4c", 0, 0.3493, 0.25], ["Al", "4c", 0, 0.6462, 0.25], ["O", "8f", 0, 0.2448, 0.5089], ["O", "8g", 0.2229, 0.506, 0.25]], "relaxed_in": "r²SCAN+U (U = 1.7 eV on Mn)", "starting_structure": "a calculated one from the Alexandria database"}, "values": {"neel_temperature_K": null, "mean_field_temperature_K": null, "curie_weiss_temperature_K": -150, "model_keeps_the_order": false, "magnon_bandwidth_meV": null, "mean_spins_with_what_they_induce_μB": {"Mn": 4.98}, "chief_couplings": [{"pair": "Mn–Mn", "distance_Å": 3.03, "neighbours": 2, "spins": "opposed", "J_meV": -14.7}, {"pair": "Mn–Mn", "distance_Å": 5.86, "neighbours": 2, "spins": "parallel", "J_meV": -1.7}, {"pair": "Mn–Mn", "distance_Å": 6.12, "neighbours": 8, "spins": "opposed", "J_meV": -0.5}, {"pair": "Mn–Mn", "distance_Å": 6.59, "neighbours": 4, "spins": "opposed", "J_meV": -0.41}]}, "ground_state": {"method": "r²SCAN+U", "program": "dft", "energy_above_hull_meV_per_atom": 106, "magnetic_order": "antiferromagnetic"}, "notes_on_the_results": {"notes": ["In this calculation it is an insulator.", "All of one atom's couplings add up to: Mn +32.1 meV. In such a sum each counts as positive where it favours this order. The model fades them out between 7 and 14 Å, and each sum is of the faded ones, though the chief couplings are given whole. In the model, parallel spins lie 35 meV per spin above this order, with the structure held.", "Cooled in UppASD, the model ends in a spiral or canted state, 0.23 meV per spin below this order. That gain is 1.4% of the cooled state's energy. In that state the Mn–Mn pairs at 5.86 Å that are parallel in this order have a mean cosine of −0.22, and the Mn–Mn pairs at 6.59 Å that are opposed in this order have a mean cosine of +0.22.", "In a classical Monte Carlo (UppASD) the cooled state orders at 43 K, against 126 K in mean field. Since that state isn't the collinear order that was calculated, neither of its temperatures is given as a value. Couplings from small turns may not hold so far from the calculated order, so they suggest only that turning some spins would lower it.", "The response is on a k-mesh of 180 points, with a smearing of 0.05 eV.", "For Cr, Mn, Fe and Ni, r²SCAN's couplings are usually too strong (judging by Alaei et al., arXiv:2504.15764). Classical spins order too low, which partly hides that in the temperature."]}, "run_times": {"this_property": ["r²SCAN single point (14 atoms, 90 k-points, spin-polarised, light settings): 10 s on 4 vCPUs (AMD EPYC).", "r²SCAN single point with exchange couplings (14 atoms, 180 k-points, spin-polarised): 1.8 min on 16 vCPUs (Intel Xeon).", "UppASD, classical Heisenberg Monte Carlo temperature scan with the model's ground state (2 spins and 154 couplings per cell, supercells of some thousands of spins): 8.7 min on 2 vCPUs (AMD EPYC).", "Together these used 47 vCPU-minutes."]}}